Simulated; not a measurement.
{"formula": "Ti4InC3", "space_group": "P6_3/mmc", "property": "optical response and colour of a metal", "method": {"name": "r²SCAN", "program": "dft", "known_error": "In our tests on 21 metals, its reflectance near 633 nm missed the measured one by 4 percentage points in the median, but by 19 to 28 in copper, TiN and AuAl₂, and in an earlier test by 38 in VN."}, "notes": ["The spectrum is that of independent particles, without local fields or spin–orbit coupling. The free electrons' damping isn't calculated, but taken as 0.1 eV. The transitions between bands are smeared by 0.1 eV, and their lifetimes, which would smooth peaks and dips, are left out.", "A reflectance is a flat surface's at normal incidence, and the colour is that of its mirror reflection in daylight. They and ε are means over polarisations. The film is free-standing and has that mean ε, and the sunlight is AM1.5G. The sphere is far smaller than the wavelength, and a value for a range is a mean over photon energy. The dip is the lowest clear local minimum from 390 to 750 nm, and its place is only rough.", "The lowest plasmon is taken as the first energy at which ε₁ rises through zero with an ε₂ under 2, or under 5 if that zero is sharp. The strongest peak of energy loss can lie far higher. Over 8 eV ε₁ often grazes zero, so the plasmon can be many eV wide, and another zero could have counted. Its energy hasn't been tested against measurement."], "values": {"unscreened_plasma_energy_of_free_electrons_eV": 2.96, "least_unscreened_plasma_energy_over_polarisations_eV": 1.68, "polarisation_of_plasmon_and_onset": "across c", "lowest_plasmon_eV": 11.96, "interband_onset_eV": null, "reflectance_percent": {"450 nm": 45, "550 nm": 51, "633 nm": 53, "650 nm": 54}, "permittivity_at_633_nm": {"ε1": 4.8, "ε2": 23}, "dip_in_reflectance": {"wavelength_nm": 450, "reflectance_percent": 45}, "interband_ε2": {"0.5 eV": 40, "0.75 eV": 28, "1 eV": 21, "1.25 eV": 21, "1.5 eV": 25, "2 eV": 22, "3 eV": 18, "5 eV": 12}, "colour_CIELAB": {"L*": 76, "a*": 1, "b*": 5, "C*": 5}, "sunlight_absorbed_by_an_opaque_piece_percent": 48, "daylight_through_a_10_nm_film_percent": 23, "width_of_hyperbolic_range_eV": 0.0, "absorption_of_a_small_sphere_in_water_um2_per_um3": {"400 to 700 nm": 12, "700 to 1350 nm": 4.5}, "mean_interband_ε2_from_800_to_2500_nm": 25}, "structure": {"cell": {"a": 3.11, "c": 24.022}, "sites": [["Ti", "4e", 0, 0, 0.1484], ["Ti", "4f", "1/3", "2/3", 0.0494], ["In", "2c", "1/3", "2/3", 0.25], ["C", "2a", 0, 0, 0], ["C", "4f", "1/3", "2/3", 0.6058]], "relaxed_in": "r²SCAN", "starting_structure": "a calculated one from the Open Quantum Materials Database"}, "ground_state": {"method": "r²SCAN", "program": "dft", "energy_above_hull_meV_per_atom": 1, "magnetic_order": "none"}, "notes_on_the_results": {"notes": ["The free electrons' plasma energy is 2.96 eV (3.4 across c and 1.7 along c). The plasmon is given for light polarised across c, where the crystal conducts best. That polarisation's ε₁ first rises through zero at 0.89 eV, but with an ε₂ of 20 that is too damped to count as a plasmon. The lowest zero that is sharp, or has little loss, is the plasmon at 11.96 eV.", "Up to 8 eV, the mean ε₂ of the transitions between bands has a local peak of 25 at 1.6 eV. For light polarised across c, the ε₂ of the transitions between bands is already over 1 at 0.3 eV, the lowest energy that is looked at, so no onset is given. A clear window, in which it stays under 1 just above the plasmon, is looked for only where the plasmon lies under 5 eV.", "The absorption of a small sphere of it in water has no strong, clear peak between 0.5 and 5 eV, but rises to 46 μm² per μm³ by 5 eV. The sphere's plasmon needs ε₁ near −3.5 and a small ε₂.", "From 4.31 eV to 4.92 eV, ε₁ is negative for one polarisation and positive for another, and that is the widest of several such stretches. But to count as hyperbolic it has to be larger in size than ε₂ in both, and no such range is 0.05 eV wide. Within that stretch it comes nearest at 4.68 eV, where ε is −1.9 + 11i across c and 4.2 + 11i along c."]}, "run_times": {"this_property": ["r²SCAN single point with independent-particle optics (16 atoms, 392 k-points, 178 bands, k·p interpolation between the k-points): 2.1 min on 4 vCPUs (AMD EPYC)."]}}